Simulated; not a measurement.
{"formula": "LiAlSi2O6", "space_group": "C2/c", "property": "relaxed structure and ground state", "method": {"name": "r²SCAN+D3", "program": "dft", "in_general": "The crystal is relaxed with density functional theory in a plane-wave PAW code, using r²SCAN+D3, with spin. That is r²SCAN, a meta-GGA functional, with the D3(BJ) correction for dispersion forces. DFT starts from a learned potential's guess (PET-MAD or PET-OMat) where that lies near the starting structure, and from the starting structure too where the guess goes far. A few collinear magnetic orders are tried wherever a moment survives, and the relaxation keeps the starting symmetry unless such an order lowers it. All this is at 0 K, for perfectly ordered crystals, without zero-point energy, spin–orbit coupling or a Hubbard U. D3 adds an attraction between pairs of atoms, whose strength goes by their elements and their numbers of neighbours. It is used with Becke–Johnson damping and without its three-body term. D4 has one, but its pair terms differ too, since they depend on charges and have other fitted numbers. In the binding between layers, chains or molecules, that difference outweighed the triples in about half of 38 crystals that we compared. For some elements the pairs' strength can change abruptly with the number of neighbours, which put steps of up to 75 meV per atom in the energies of their measured crystals as we scaled the cells. Such steps turned up with Cr, Mn, Fe, Co, Ni, Ge, Mo, Tc, Ru, Pd, In, Sn, W, Re, Tl and Pb, though seldom with some of them."}, "structure": {"cell": {"a": 9.459, "b": 8.355, "c": 5.205, "beta": 110.37}, "sites": [["Li", "4e", 0, 0.2277, 0.25], ["Al", "4e", 0, 0.5921, 0.25], ["Si", "8f", 0.206, 0.094, 0.7412], ["O", "8f", 0.1093, 0.4166, 0.1422], ["O", "8f", 0.1352, 0.2684, 0.6996], ["O", "8f", 0.1433, 0.016, 0.4357]], "relaxed_in": "r²SCAN+D3", "starting_structure": "a measured one from the Crystallography Open Database", "before_relaxation": {"space_group": "C2/c", "cell": {"a": 9.462, "b": 8.392, "c": 5.221, "beta": 110.18}, "sites": [["Li", "4e", 0, 0.2253, 0.25], ["Al", "4e", 0, 0.5933, 0.25], ["Si", "8f", 0.2059, 0.0935, 0.7441], ["O", "8f", 0.1097, 0.4177, 0.1406], ["O", "8f", 0.1353, 0.2671, 0.6995], ["O", "8f", 0.1434, 0.0133, 0.4417]]}}, "values": {"volume_Å3_per_atom": 9.64, "density_g_per_cm3": 3.21, "formation_energy_eV_per_atom": -3.068, "band_gap_eV": 6.54, "least_direct_gap_eV": 6.64, "magnetic_order": "none"}, "measured": ["Measured at 293 K: a = 9.462 Å, b = 8.392 Å, c = 5.221 Å and β = 110.18° (Acta Crystallographica B, 1999; COD 2003129). The relaxed volume is 0.9% smaller. In the measured cell, the relaxed fractional coordinates put every atom within 0.04 Å of its measured place."], "notes_on_the_results": {"notes": ["Relaxed LiAlSi₂O₆: space group C2/c, 20 atoms in the primitive cell, 9.64 Å³ per atom, 3.21 g/cm³", "Neighbours: Li has 6 O (2 at 2.07, 2 at 2.23 and 2 at 2.27 Å). Al has 6 O (2 at 1.82, 2 at 1.94 and 2 at 1.98 Å) [AlO₆ octahedron, angles 79 to 100°]. Si has 4 O at 1.59 to 1.64 Å [SiO₄ tetrahedron, angles 104 to 116°]. O1 has 1 Si at 1.64 Å, 2 Al at 1.94 and 1.98 Å and 1 Li at 2.07 Å. O2 has 1 Si at 1.59 Å, 1 Al at 1.82 Å (Si–O–Al 149°) and 1 Li at 2.27 Å. O3 has 2 Si at 1.62 and 1.63 Å (138° apart) and 1 Li at 2.23 Å. The shortest Li–Si distance is 2.85 Å, Li–Al 3.01 Å, Al–Al 3.02 Å, Si–Si 3.04 Å and Al–Si 3.10 Å.", "Formation energy: −3.068 eV per atom, from bcc Li (space group Im-3m), fcc Al (space group Fm-3m), Si (space group Fd-3m) and O₂ molecules.", "Magnetism: no moments survive from a start with parallel spins.", "Band gap (r²SCAN+D3): 6.54 eV, indirect, from the zone-boundary point k = (1, 0, 0) to Γ. The least direct gap is 6.64 eV, at Γ. Here k is in the reciprocal axes of the conventional cell."]}, "run_times": {"this_calculation": ["r²SCAN+D3 single point (20 atoms, 48 k-points, spin-polarised): 27 s on 4 vCPUs (Intel Xeon).", "r²SCAN+D3 single point (20 atoms, 224 k-points): 4 s on 16 vCPUs (AMD EPYC).", "r²SCAN+D3 relaxation (20 atoms, 48 k-points, 6 steps): 14 s on 16 vCPUs (AMD EPYC).", "r²SCAN+D3 single point with band energies (20 atoms, 48 k-points, bands at 105 k-points): 5 s on 16 vCPUs (AMD EPYC).", "r²SCAN+D3 single point with band energies (20 atoms, 48 k-points, bands at 11 k-points): 9 s on 4 vCPUs (Intel Xeon).", "s-dftd3, D3 dispersion energies at several volumes (20 atoms): 1 s on 4 vCPUs (AMD EPYC).", "Together these used 8.6 vCPU-minutes."]}}